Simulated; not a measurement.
{"formula": "MgGeS3", "space_group": "C2/m", "property": "one free layer's structure and bands, and the energy to peel it off the crystal", "method": {"name": "r²SCAN+rVV10, with HSE06 for the gap that is marked so", "program": "dft", "known_error": "In our tests its exfoliation energies lay within the wide scatter of measurements for three crystals and 35% under the one measurement for a fourth, the gaps of 11 monolayers were on average a fifth narrower than tunnelling spectra give on a substrate (which itself narrows them), and the ionisation energies of three dichalcogenides were within 0.15 eV of the usual values on a substrate, so that with the narrow gaps their affinities came out 0.4 to 0.6 eV too large, while wide-gap BN's ionisation energy was 1.5 eV too small. Those tests were all without HSE06."}, "notes": ["Here k is in the reciprocal vectors of the layer's cell.", "The layer's values leave out spin–orbit coupling.", "The shortest contact between the crystal's layers is S–S.", "The layer was relaxed with about 14 Å of vacuum between its images, keeping its symmetry, and wasn't tested for distortions or unstable vibrations. Its cell is converged to about 0.3% by its stress, with any steps made between relaxations in fixed cells.", "The space group and the ground state are the bulk crystal's, as are the sizes of the errors in the later notes, though their warnings about the method hold for the layer too.", "The remaining notes are on the crystal's structure and ground state.", "The gap in r²SCAN+rVV10 is typically 20 to 30% too narrow, by our tests."], "caution": "Some of these results are doubtful; see the notes after them.", "values": {"exfoliation_energy_meV_per_Å2": 16.8, "exfoliation_energy_meV_per_atom": 37, "layer_band_gap_eV": 2.2, "layer_gap_is_direct": true, "layer_valence_top_at": "k = (0, 0.5)", "layer_conduction_bottom_at": "k = (0, 0.5)", "layer_band_gap_hse06_eV": 2.89, "layer_ionisation_energy_eV": 6.8, "layer_electron_affinity_eV": 4.6, "layer_magnetic_order": "none", "layer_thickness_between_outermost_nuclei_Å": 8.01, "layer_strain_when_freed_percent": {"least": -0.2, "greatest": 0.1}, "layer_spacing_in_the_crystal_Å": 9.9, "shortest_contact_between_layers_Å": 3.63}, "structure": {"free_layer": {"layer_group_in_its_standard_setting": "c2/m11", "cell": {"a": 3.561, "b": 6.47, "gamma": 105.98}, "columns": ["element", "x", "y", "height_Å"], "atoms": [["Mg", 0.1503, 0.3007, -1.002], ["Mg", 0.8497, 0.6993, 1.002], ["Ge", 0.436, 0.8719, -2.835], ["Ge", 0.564, 0.1281, 2.835], ["S", 0.8773, 0.7546, -4.005], ["S", 0.6107, 0.2213, -2.651], ["S", 0.3541, 0.7082, -0.83], ["S", 0.6459, 0.2918, 0.83], ["S", 0.3893, 0.7787, 2.651], ["S", 0.1227, 0.2454, 4.005]], "relaxed_in": "r²SCAN+rVV10"}, "bulk_crystal": {"cell": {"a": 12.422, "b": 3.57, "c": 9.916, "beta": 93.73}, "sites": [["Mg", "4i", 0.1449, 0, 0.3993], ["Ge", "4i", 0.421, 0, 0.213], ["S", "4i", 0.1427, 0, 0.9057], ["S", "4i", 0.3498, 0, 0.4159], ["S", "4i", 0.4029, 0, 0.767]], "relaxed_in": "r²SCAN+rVV10", "starting_structure": "a calculated one from the Alexandria database"}}, "ground_state": {"method": "r²SCAN+rVV10", "program": "dft", "energy_above_hull_meV_per_atom": 88, "magnetic_order": "none"}, "notes_on_the_results": {"notes": ["Where the edges lie is less sure than the gap, since other valleys may come close.", "In HSE06, by the DFT code, at the same positions and without spin–orbit coupling, the layer's gap is 2.89 eV, direct or nearly so. The crystal's gap in HSE06 is 2.72 eV."]}, "run_times": {"this_property": ["r²SCAN+rVV10 single point, 10 runs (10 atoms): from 8 s to 15 s (both of those: 84 k-points) on 4 vCPUs (AMD EPYC), summing to 1.9 min.", "r²SCAN+rVV10 relaxation in a fixed cell, 4 runs (10 atoms, 28 k-points, cell with vacuum): from 12 s (6 steps) to 13 s (5 steps) on 16 vCPUs (AMD EPYC), summing to 49 s.", "r²SCAN+rVV10 single point with band energies (10 atoms, 28 k-points, bands at 60 k-points, cell with vacuum): 13 s on 16 vCPUs (AMD EPYC).", "r²SCAN+rVV10 single point with band energies (10 atoms, 28 k-points, bands at 14 k-points, cell with vacuum): 18 s on 4 vCPUs (AMD EPYC).", "HSE06 single point with band energies, 2 runs (10 atoms): 16 s (27 k-points, bands at 1 k-point, cell with vacuum) and 16 s (60 k-points, bands at 3 k-points) on 16 vCPUs (AMD EPYC).", "Together these used 34 vCPU-minutes."]}}